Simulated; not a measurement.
{"material": "amorphous Fe₅₂Co₃₄B₁₄", "nominal_atomic_percent": {"B": 14.0, "Co": 34.0, "Fe": 52.0}, "how_its_cells_were_made": "The learned potential PET-OMat-S 1.0 cooled 4 melts of about 100 atoms (starting temperature 2600 to 2800 K) at 71 to 77 K/ps, with its pressure corrected to DFT's, to 45% of their starting temperature, and then to 300 K in a few ps. VASP, in r²SCAN at one k-point, with collinear spin from a ferromagnetic start, then relaxed each glass's atoms and volume at 0 K. So fast a quench leaves more disorder than a real glass has, and the composition may really crystallise or unmix.", "cell": "Number 4 of 4. One cell's values scatter about the glass's.", "atoms_in_the_cell": {"B": 14, "Co": 34, "Fe": 52}, "structure": {"method": "A learned potential's quench, relaxed in r²SCAN by VASP.", "cubic_cell_side_angstrom": 10.227, "positions_angstrom": {"B": [[0.35, 4.42, 10.05], [9.5, 10.21, 5.42], [3.84, 8.57, 7.45], [1.18, 1.39, 6.44], [8.48, 0.04, 2.0], [3.37, 7.19, 6.32], [2.97, 4.64, 8.23], [4.11, 1.31, 7.83], [9.07, 3.91, 6.18], [6.21, 3.39, 7.48], [8.56, 0.95, 7.95], [2.34, 6.12, 3.15], [1.02, 7.76, 0.3], [9.75, 6.94, 4.44]], "Co": [[3.3, 3.86, 5.02], [8.32, 9.3, 8.74], [0.39, 0.2, 1.74], [4.8, 7.82, 9.85], [0.67, 9.81, 9.71], [7.14, 3.24, 3.16], [2.61, 1.2, 9.78], [0.76, 2.48, 0.96], [4.99, 10.14, 6.67], [4.87, 2.46, 6.35], [2.03, 3.58, 9.5], [6.95, 2.14, 0.45], [10.18, 10.07, 7.46], [0.21, 4.05, 7.81], [5.49, 6.23, 1.22], [9.77, 6.19, 0.5], [3.2, 3.07, 1.16], [9.33, 3.12, 4.2], [3.61, 7.72, 3.02], [2.95, 6.94, 0.89], [8.87, 3.52, 0.06], [3.92, 5.0, 2.61], [2.43, 1.26, 2.32], [4.19, 0.0, 3.21], [9.41, 1.82, 6.32], [8.68, 6.65, 2.68], [8.24, 5.12, 4.42], [7.72, 7.34, 5.0], [7.87, 7.31, 7.45], [6.52, 4.13, 9.36], [1.59, 7.33, 4.81], [6.15, 8.69, 8.17], [5.85, 8.91, 4.3], [7.28, 5.05, 6.75]], "Fe": [[0.98, 3.34, 5.64], [1.45, 5.97, 9.1], [5.23, 8.74, 1.68], [8.2, 2.95, 8.09], [2.45, 8.49, 9.18], [4.64, 4.8, 7.04], [4.47, 10.02, 9.19], [0.5, 1.85, 8.62], [9.98, 7.7, 8.74], [2.95, 1.34, 5.07], [7.46, 7.34, 10.21], [9.73, 4.4, 2.14], [9.26, 8.61, 0.92], [0.53, 1.25, 4.11], [2.47, 0.1, 7.51], [2.61, 2.73, 7.36], [5.57, 7.35, 6.21], [5.45, 3.62, 1.42], [8.93, 0.93, 10.08], [7.42, 8.61, 2.6], [3.87, 6.13, 4.71], [7.49, 5.05, 1.4], [6.81, 9.84, 0.25], [9.57, 8.26, 6.11], [4.52, 2.85, 9.1], [8.93, 2.05, 2.11], [5.74, 4.42, 4.78], [6.08, 6.21, 8.57], [7.31, 2.77, 5.68], [1.76, 4.99, 1.38], [6.4, 1.28, 8.31], [0.66, 5.24, 4.06], [6.11, 6.53, 3.43], [1.24, 9.71, 5.51], [9.87, 5.92, 6.46], [1.59, 7.88, 7.12], [4.63, 1.12, 0.99], [9.65, 8.99, 3.65], [3.63, 6.61, 8.23], [5.8, 1.03, 4.77], [4.01, 5.07, 10.03], [2.12, 5.4, 6.5], [6.47, 0.87, 2.46], [2.79, 9.37, 1.13], [4.39, 2.54, 3.34], [0.81, 7.3, 2.34], [3.55, 8.96, 5.27], [8.68, 5.45, 8.82], [8.18, 0.78, 4.11], [1.76, 3.28, 3.24], [7.52, 9.82, 6.32], [1.91, 9.41, 3.37]]}}, "density": {"method": "The volume that VASP's r²SCAN gave after the learned potential's quench.", "known_error": "Against 31 measured amorphous metals it was 3% high on average, and its root-mean-square error in a change was 9%.", "g_per_cm3": 7.85}}